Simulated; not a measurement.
{"formula": "ScMnCoSi2", "space_group": "I-4m2", "property": "magnetic ground state among collinear orders", "method": {"name": "r²SCAN", "program": "dft", "known_error": "On metals of V to Ni other than oxides and halides in our tests, it told rightly whether a magnet has a net moment or is an antiferromagnet in 82 of 96, made strong magnets' net moments 14% too large on average, and gave moments to 13 of 22 that have no magnetic order. Its competing phases and elements may have used any of our builds. Put on one zero, their energies agreed within 0.13 meV per atom in nine of ten, but about one magnetic run in fifty ended in another state."}, "notes": ["The moments are spins alone, and a site's is that within a sphere whose radius is about 0.4 of its atom's shortest bond.", "The polarisation is averaged over about 0.1 eV.", "Moments that are too large can reverse the polarisation's sign, as they do in iron.", "r²SCAN puts the magnetic metals Cr, Fe and Co too low in energy beside many of their compounds, so one that has been made can seem unstable, most of all where that element is among its competing phases.", "In our tests r²SCAN made most magnetic metals' net moments too large, a few by over half. A weak moment can be several times too large, and even a large one may not be real."], "caution": "Some of these results are doubtful; see the notes after them.", "structure": {"cell": {"a": 3.745, "c": 10.166}, "sites": [["Sc", "2a", 0, 0, 0], ["Mn", "2c", 0, 0.5, 0.25], ["Co", "2d", 0, 0.5, 0.75], ["Si", "4e", 0, 0, 0.3862]], "relaxed_in": "r²SCAN", "starting_structure": "a calculated one from the Open Quantum Materials Database"}, "values": {"magnetic_order": "ferromagnetic", "kind_of_order_is_decided_in_this_method": true, "net_moment_μB_per_formula_unit": 3.59, "magnetisation_T": 0.59, "site_moments_μB": {"Mn": 2.84, "Co": 0.78, "Si": -0.05}, "spin_polarisation_at_fermi_level_percent": 57, "list_of_orders": [{"order": "parallel spins", "energy_meV_per_magnetic_atom": 0}, {"order": "spins opposed in half of the Mn–Mn pairs at 3.75 Å and 1/4 at 5.73 Å", "energy_meV_per_magnetic_atom": 25}, {"order": "spins opposed in half of the Mn–Mn pairs at 3.75 Å and half at 5.73 Å", "energy_meV_per_magnetic_atom": 30}, {"order": "spins opposed in none of the Mn–Mn pairs at 3.75 Å and all at 5.73 Å", "energy_meV_per_magnetic_atom": 46}, {"order": "spins opposed in all of the Mn–Mn pairs at 3.75 Å and half at 5.73 Å", "energy_meV_per_magnetic_atom": 49}]}, "ground_state": {"method": "r²SCAN", "program": "dft", "energy_above_hull_meV_per_atom": 26}, "notes_on_the_results": {"notes": ["By their coarse meshes of k-points, the list's energies can be several meV off.", "This is the lowest state found from 11 collinear starts. The list's distances and energies, per Mn or Co atom, are from rougher runs with fewer k-points, on the structure relaxed from parallel spins. With the two compared states relaxed and with the full k-points, the best other state of short period (spins opposed in half of the pairs at 3.75 Å and half at 5.73 Å) lies 27 meV per Mn or Co atom higher. An order that turns over less often, as with two layers up and two down, or unevenly, as with one spin in four, lies closer to parallel spins, at +23 meV per Mn or Co atom with the full k-points, but isn't counted as the best other state. The list leaves out the state without moments, which lies at +535."]}}